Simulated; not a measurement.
{"formula": "BaTcO3", "space_group": "P6_3/mmc", "property": "magnetic ground state among collinear orders", "method": {"name": "r²SCAN", "program": "dft", "known_error": "On insulators without a U in our tests, it told rightly whether a magnet has a net moment or is an antiferromagnet in 124 of 135, missed measured ordered moments by 0.4 μB on average, and gave an order to 9 of 22 that really have none. Its competing phases and elements may have used one too. Put on one zero, their energies agreed within 0.13 meV per atom in nine of ten, but about one magnetic run in fifty ended in another state."}, "notes": ["The moments are spins alone, and a site's is that within a sphere whose radius is about 0.4 of its atom's shortest bond. That holds only a third to three quarters of a 4d or 5d ion's spin.", "A label such as Tc1 counts that element's sites, in the structure's order."], "caution": "Some of these results are doubtful; see the notes after them.", "structure": {"cell": {"a": 5.773, "c": 14.093}, "sites": [["Ba", "2b", 0, 0, 0.25], ["Ba", "4f", "1/3", "2/3", 0.0921], ["Tc", "2a", 0, 0, 0], ["Tc", "4f", "1/3", "2/3", 0.6583], ["O", "6h", 0.5109, 0.0218, 0.25], ["O", "12k", 0.1654, 0.3308, 0.5807]], "relaxed_in": "r²SCAN", "starting_structure": "a calculated one from the Materials Project"}, "values": {"magnetic_order": "antiferromagnetic", "kind_of_order_is_decided_in_this_method": true, "net_moment_μB_per_formula_unit": 0.0, "site_moments_μB": {"Tc1": [1.46, -1.46], "Tc2": [1.41, -1.41]}, "list_of_orders": [{"order": "the ground state's order (spins opposed in all of the Tc2–Tc2 pairs at 2.43 Å, all of the Tc1–Tc2 pairs at 4.06 Å and none at 5.78 Å)", "energy_meV_per_magnetic_atom": -261}, {"order": "spins opposed in none of the Tc2–Tc2 pairs at 2.43 Å, all of the Tc1–Tc2 pairs at 4.06 Å and all at 5.78 Å", "energy_meV_per_magnetic_atom": -209}, {"order": "spins opposed in half of the Tc2–Tc2 pairs at 2.43 Å, 3/4 of the Tc1–Tc2 pairs at 4.06 Å and 1/4 at 5.78 Å", "energy_meV_per_magnetic_atom": -192}, {"order": "parallel spins", "energy_meV_per_magnetic_atom": 0}]}, "ground_state": {"method": "r²SCAN", "program": "dft", "energy_above_hull_meV_per_atom": 0}, "notes_on_the_results": {"notes": ["By their coarse meshes of k-points, the list's energies can be several meV off.", "Spins are opposed in all of the Tc2–Tc2 pairs at 2.59 Å. The spins form alternating (001) layers, 2.2 to 2.6 Å apart. The pairs that O bridges at over 140° are Tc–O–Tc at 4.01 Å (179°), all opposed.", "This is the lowest state found from 19 collinear starts. The list's distances and energies, per Tc, are from rougher runs with fewer k-points, on the structure relaxed from parallel spins. With the two compared states relaxed and with the full k-points, this state lies 307 meV per Tc below parallel spins. The list leaves out further states, from −192 up. In the list, the state at 0 is a metal.", "Without a U, the gap in r²SCAN of a compound with moments on an open d shell can be several times too narrow."]}}